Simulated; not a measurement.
{"formula": "Sr3MgAl8", "space_group": "R3m", "property": "Bader charges", "method": {"name": "r²SCAN, with Bader's analysis of the density", "program": "our DFT code", "known_error": "In our tests on over 100 crystals, our DFT code's and VASP's mean charges of an element differed by 0.01 e in the median, and by about 0.3 e at most, in perchlorates, where our DFT code's match a calculation with all the electrons."}, "notes": ["Sites are numbered by element in the order of the structure's list, and are given only where an element's atoms differ by 0.05 e or more.", "A Bader charge is not an oxidation state: in a salt it's usually smaller, and in an alloy it also counts how the atoms share the space.", "Our own script averages the atoms' charges, and gives any maximum of the density on a bond between two like atoms of a non-metal or metalloid to those atoms.", "Electrons between the atoms, as in an electride, count as an atom's unless the density has a maximum there."], "structure": {"cell": {"a": 5.751, "c": 28.091}, "sites": [["Sr", "3a", 0, 0, 0], ["Sr", "3a", 0, 0, 0.1259], ["Sr", "3a", 0, 0, 0.5034], ["Mg", "3a", 0, 0, 0.628], ["Al", "3a", 0, 0, 0.3144], ["Al", "3a", 0, 0, 0.8131], ["Al", "9b", 0.1667, 0.8333, 0.395], ["Al", "9b", 0.1671, 0.8329, 0.8989]], "relaxed_in": "r²SCAN", "starting_structure": "a calculated one from the Alexandria database"}, "values": {"mean_charges_e": {"Sr": 1.2, "Mg": 1.43, "Al": -0.63}, "charges_of_unlike_sites_e": {"Al1": -0.71, "Al2": -0.56, "Al3": -0.62, "Al4": -0.63}, "mean_basin_volumes_Å3": {"Sr": 19.1, "Mg": 9.1, "Al": 25.2}}, "ground_state": {"method": "r²SCAN", "program": "our DFT code", "energy_above_hull_meV_per_atom": 73, "magnetic_order": "none"}, "run_times": {"this_property": ["Our DFT code, r²SCAN single point with Bader charges (12 atoms, 392 k-points): 27 s on 4 vCPUs (AMD EPYC)."]}}